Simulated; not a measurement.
{"formula": "RhGaSn", "space_group": "F-43m", "property": "relaxed structure and formation energy", "method": {"name": "r²SCAN", "program": "dft", "known_error": "On alloys and other crystals with few anions or none in our tests, it missed measured formation enthalpies by 0.05 eV per atom and volumes by 1.5% on average. Its competing phases and elements may have used any of our builds. Put on one zero, their energies agreed within 0.13 meV per atom in nine of ten, but about one magnetic run in fifty ended in another state."}, "notes": ["A learned potential took the relaxation's first steps, and DFT finished it. No distortion of lower symmetry was looked for, except any that an order of spins or orbitals brings, so the crystal may be unstable against one.", "The values with spin–orbit coupling rest on a further run, with no atom moved. All the others leave it out.", "The hull is built from a list of measured and predicted phases of these elements, in the same method. Most of those were relaxed by a learned potential and then loosely by DFT, which in a few left the potential's cell as it was.", "In our tests the cohesive energies of 22 transition metals missed by 0.4 eV per atom on average, and a compound carries its elements' errors in proportion.", "The states at the Fermi level are averaged over about 0.1 eV.", "The formation energy is relative to fcc Rh, α-Ga and grey Sn.", "Our list of phases has no other structure of this formula, so none was compared.", "r²SCAN puts grey tin, the reference for Sn, about 0.1 eV per atom too far below white tin, the metal (against the real difference in Mehl et al., arXiv:2010.07168). So a metal's formation energy can be about 0.1 eV too high for each Sn atom, as our fit to measured intermetallics also finds, with a wide scatter. That changes its energy above the hull only where elemental Sn is a competing phase."], "values": {"formation_energy_eV_per_atom": -0.414, "energy_above_hull_meV_per_atom": 86, "cohesive_energy_eV_per_atom": 4.26, "band_gap_eV": 0.0, "states_at_fermi_level_per_eV_per_atom": 0.5, "unenhanced_sommerfeld_coefficient_mJ_per_K2_per_mol_of_atoms": 1.17, "density_g_per_cm3": 8.51, "volume_Å3_per_atom": 18.95, "magnetic_order": "none", "formation_energy_with_spin_orbit_eV_per_atom": -0.411, "band_gap_with_spin_orbit_eV": 0.0, "states_at_fermi_level_with_spin_orbit_per_eV_per_atom": 0.5, "dimensions_of_bonding": 3, "is_polar": false, "nearest_neighbours_Å": {"Rh–Ga": 2.64, "Rh–Sn": 2.64}, "neighbours": {"Rh": "4 Ga at 2.64 Å and 4 Sn at 2.64 Å", "Ga": "4 Rh at 2.64 Å and 6 Sn at 3.05 Å", "Sn": "4 Rh at 2.64 Å and 6 Ga at 3.05 Å"}, "lowest_mixture_of_other_formulas": [{"formula": "Rh3Ga5", "space_group": "P-1", "share_of_atoms": 0.533, "formation_energy_eV_per_atom": -0.633, "structure_is_from": "the Materials Project"}, {"formula": "RhSn2", "space_group": "Fm-3m", "share_of_atoms": 0.4, "formation_energy_eV_per_atom": -0.407, "structure_is_by_analogy": true}, {"formula": "Sn", "share_of_atoms": 0.067}], "energy_above_that_mixture_meV_per_atom": 86}, "structure": {"cell": {"a": 6.104}, "sites": [["Rh", "4a", 0, 0, 0], ["Ga", "4c", 0.25, 0.25, 0.25], ["Sn", "4d", 0.75, 0.75, 0.75]], "relaxed_in": "r²SCAN", "before_relaxation": {"source": "a calculated one from the Open Quantum Materials Database", "space_group": "F-43m", "cell": {"a": 6.178}, "sites": [["Rh", "4a", 0, 0, 0], ["Ga", "4c", 0.25, 0.25, 0.25], ["Sn", "4d", 0.75, 0.75, 0.75]]}}, "notes_on_the_results": {"notes": ["No lower state came from starting with parallel or opposed spins."]}, "run_times": {"relaxation_and_ground_state": ["The learned potential PET-MAD, first guess at the structure, which DFT may not use (3 atoms): 7 s on 4 vCPUs (Intel Xeon).", "r²SCAN single point, 7 runs: from 3 s (3 atoms, 8×8×8 k-mesh, light settings) to 12 s (6 atoms, 256 k-points, spin-polarised, light settings) on 4 vCPUs (Intel Xeon), summing to 50 s.", "r²SCAN relaxation, 2 runs (3 atoms, 4 steps): 10 s (9×9×9 k-mesh) and 10 s (16×16×16 k-mesh) on 4 vCPUs (Intel Xeon).", "r²SCAN single point with band energies (3 atoms, 9×9×9 k-mesh, bands at 132 k-points): 10 s on 4 vCPUs (Intel Xeon).", "r²SCAN single point with density of states (3 atoms, 13×13×13 k-mesh): 13 s on 4 vCPUs (Intel Xeon).", "r²SCAN+SOC single point with density of states (3 atoms, 13×13×13 k-mesh): 27 s on 4 vCPUs (Intel Xeon).", "Together these used 8.5 vCPU-minutes."]}}